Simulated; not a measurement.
{"material": "amorphous W₅₀B₄₀N₁₀", "nominal_atomic_percent": {"B": 40.0, "N": 10.0, "W": 50.0}, "how_its_cells_were_made": "The learned potential PET-MAD-S 1.6 cooled 6 melts of about 100 atoms (starting temperature 4100 to 4500 K) at 110 to 120 K/ps, with its pressure corrected to DFT's, to 45% of their starting temperature, and then to 300 K in a few ps. VASP, in r²SCAN at one k-point, without spin, then relaxed each glass's atoms and volume at 0 K. Springs keep nitrogen atoms from pairing while a cell is hot, so a real melt might lose that nitrogen as gas. So fast a quench leaves more disorder than a real glass has, and the composition may really crystallise or unmix.", "cell": "Number 5 of 6. One cell's values scatter about the glass's.", "atoms_in_the_cell": {"B": 40, "N": 10, "W": 50}, "structure": {"method": "A learned potential's quench, relaxed in r²SCAN by VASP.", "cubic_cell_side_angstrom": 10.442, "positions_angstrom": {"B": [[2.72, 6.02, 10.32], [1.58, 3.67, 5.07], [9.54, 8.71, 6.59], [9.74, 0.19, 2.58], [7.17, 4.13, 7.11], [3.11, 5.98, 1.63], [8.08, 0.72, 8.69], [4.72, 2.51, 3.63], [1.12, 2.76, 9.92], [2.95, 1.39, 8.04], [8.25, 2.82, 4.7], [0.57, 8.93, 0.23], [5.39, 9.23, 4.94], [1.83, 0.2, 4.12], [3.69, 6.81, 9.22], [8.23, 2.25, 0.99], [3.58, 9.43, 2.32], [0.27, 9.74, 3.77], [2.19, 2.11, 0.94], [6.69, 7.15, 10.06], [1.91, 2.74, 8.13], [8.71, 8.22, 8.07], [2.3, 10.24, 7.69], [5.24, 1.72, 9.94], [8.02, 10.15, 2.23], [3.91, 1.65, 4.85], [1.07, 3.59, 6.88], [7.26, 0.26, 6.97], [0.37, 3.68, 3.08], [4.57, 8.54, 3.45], [10.06, 0.0, 6.92], [4.88, 8.12, 9.44], [9.09, 3.38, 3.3], [9.78, 3.97, 7.55], [5.46, 4.35, 9.07], [5.55, 4.08, 3.71], [6.14, 4.63, 2.15], [9.86, 0.61, 8.49], [5.22, 8.72, 7.66], [7.69, 8.78, 0.97]], "N": [[7.31, 10.44, 3.5], [7.4, 5.55, 7.3], [5.96, 1.0, 6.77], [8.9, 5.89, 5.14], [4.8, 3.84, 6.55], [6.4, 6.69, 4.77], [10.35, 5.48, 0.06], [0.59, 6.99, 3.03], [2.4, 7.75, 5.71], [0.93, 6.74, 7.88]], "W": [[6.9, 2.5, 2.87], [1.05, 4.79, 8.8], [7.22, 8.3, 6.36], [6.17, 2.73, 5.62], [5.73, 6.53, 8.08], [7.62, 5.02, 9.29], [8.97, 1.92, 6.72], [0.97, 6.91, 1.07], [1.47, 10.3, 1.91], [7.52, 5.1, 3.94], [4.97, 5.83, 0.3], [2.19, 8.18, 3.63], [10.35, 1.62, 4.23], [6.92, 8.31, 3.56], [1.83, 5.35, 3.47], [6.73, 0.53, 0.46], [6.39, 3.35, 0.39], [4.02, 3.85, 1.98], [6.61, 2.32, 8.29], [4.01, 0.87, 1.17], [9.85, 7.55, 4.68], [3.06, 8.12, 7.65], [9.97, 4.24, 5.34], [2.32, 2.27, 3.24], [5.44, 8.68, 1.19], [9.58, 8.46, 2.26], [4.32, 10.42, 9.06], [4.53, 7.41, 5.59], [7.32, 6.5, 1.61], [9.05, 7.36, 10.1], [1.77, 5.89, 6.19], [10.42, 2.09, 1.46], [2.03, 1.6, 6.02], [4.24, 10.43, 6.3], [6.96, 9.09, 9.04], [8.74, 10.12, 5.04], [4.89, 6.22, 3.21], [1.54, 0.59, 9.75], [1.2, 9.46, 5.8], [9.2, 2.65, 9.41], [9.01, 4.48, 1.29], [3.76, 4.98, 7.73], [9.4, 6.35, 7.14], [2.91, 8.52, 0.23], [1.52, 4.28, 1.03], [9.28, 10.37, 0.16], [0.43, 8.83, 8.44], [3.74, 4.17, 4.99], [3.55, 3.0, 9.68], [5.28, 0.33, 3.43]]}}, "density": {"method": "The volume that VASP's r²SCAN gave after the learned potential's quench.", "known_error": "Against 31 measured amorphous metals it was 3% high on average, and its root-mean-square error in a change was 9%.", "g_per_cm3": 14.2}, "resistivity": {"method": "Calculated by the Kubo–Greenwood formula, in r²SCAN without spin, by our plane-wave PAW DFT code, at 500 eV on a shifted 3×3×3 mesh. The formula's delta function is broadened to a half-width of 0.1 eV at 1/e of its height. The conductivity is averaged over the axes. The structure is VASP's relaxed one, with no thermal motion, so the temperature enters only by the Fermi function. Spin–orbit coupling, localisation beyond the cell, and a real sample's impurities, voids and surfaces are left out.", "known_error": "It narrowly missed our bar on 93 measured amorphous metals with under 40% of Mn, Fe and Co. It was about 10% low on average, and the root-mean-square error of the logarithm was 26% (32% among films), against 53% for one constant. By a split made afterwards, the 71 that are based on transition metals give 21% against 28%, with 83% of clearly different pairs in the right order, where our bar is 85%. All ten that measure over 300 µΩ cm came out at 0.4 to 0.7 of that. Only one of the 93 held nitrogen, and none was a boride or phosphide of an early transition metal.", "cautions": ["Some of these results are doubtful; see the notes after them."], "at_300_k_microohm_cm": 211.0, "at_other_broadenings_microohm_cm": {"0.05 eV": 267.0, "0.2 eV": 196.0, "0.4 eV": 180.0}, "notes_on_the_results": {"cautions": ["In this cell, the program found no broadening at which the conductivity is level at 300 K.", "Halving or doubling the broadening changes it by over a fifth, so it isn't converged.", "The ten checked alloys that were calculated at over 200 µΩ cm came out at 0.5 to 1.4 of their measured values, and mostly too low."]}}, "density_of_states": {"method": "Our sums over the same levels, in r²SCAN without spin, by our plane-wave PAW DFT code, each broadened by exp(−x²/s²) with s = 0.15 eV, and counting both spins.", "known_error": "It wasn't checked against measurements. A measured Sommerfeld coefficient is larger than the bare one, by the electrons' coupling to vibrations and spins.", "at_the_fermi_level_per_ev_and_atom": 0.34}, "run_times": ["r²SCAN ground state and Kubo–Greenwood sums in our DFT code (100 atoms): 104 s on 16 vCPUs (AMD EPYC)."]}